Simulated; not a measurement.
{"formula": "Tl3Mn2PaSe6", "space_group": "C2/m", "property": "magnetic ground state among collinear orders", "method": {"name": "r²SCAN+rVV10", "program": "dft", "known_error": "On insulators without a U in our tests, it told rightly whether a magnet has a net moment or is an antiferromagnet in 124 of 135, missed measured ordered moments by 0.4 μB on average, and gave an order to 9 of 22 that really have none. Its competing phases and elements may have used any of our builds. Put on one zero, their energies agreed within 0.13 meV per atom in nine of ten, but about one magnetic run in fifty ended in another state."}, "notes": ["The moments are spins alone, and a site's is that within a sphere whose radius is about 0.4 of its atom's shortest bond.", "The values with spin–orbit coupling rest on a further run, with no atom moved and the spins started along c. All the others leave it out.", "Few compounds of Pa have been made, so a missing competing phase is likelier than usual.", "Without a U, the gap in r²SCAN+rVV10 of a compound with moments on an open d shell can be several times too narrow.", "With spin–orbit coupling a gap in r²SCAN+rVV10 is usually too narrow, so it needn't be nearer the real one than the gap without."], "caution": "Some of these results are doubtful; see the notes after them.", "structure": {"cell": {"a": 6.828, "b": 11.83, "c": 8.087, "beta": 106.36}, "sites": [["Tl", "2a", 0, 0, 0], ["Tl", "4g", 0, 0.335, 0], ["Mn", "4h", 0, 0.1668, 0.5], ["Pa", "2d", 0, 0.5, 0.5], ["Se", "4i", 0.2272, 0, 0.6977], ["Se", "8j", 0.2352, 0.3309, 0.6981]], "relaxed_in": "r²SCAN+rVV10", "starting_structure": "a calculated one from the Alexandria database"}, "values": {"magnetic_order": "antiferromagnetic", "kind_of_order_is_decided_in_this_method": true, "net_moment_μB_per_formula_unit": 0.0, "site_moments_μB": {"Mn": [4.38, -4.38]}, "with_spin_orbit": {"sizes_of_spin_moments_μB": {"Mn": 4.38}}, "without_it_on_the_same_k_points": {"sizes_of_spin_moments_μB": {"Mn": 4.38}}, "list_of_orders": [{"order": "the ground state's order (spins opposed in all of the Mn–Mn pairs at 3.95 Å and none at 8.08 Å)", "energy_meV_per_magnetic_atom": -12.8}, {"order": "spins opposed in all of the Mn–Mn pairs at 3.95 Å and all at 8.08 Å", "energy_meV_per_magnetic_atom": -11.6}, {"order": "spins opposed in 1/3 of the Mn–Mn pairs at 3.95 Å and half at 8.08 Å", "energy_meV_per_magnetic_atom": -7.9}, {"order": "spins opposed in 2/3 of the Mn–Mn pairs at 3.95 Å and none at 8.08 Å", "energy_meV_per_magnetic_atom": -7.6}, {"order": "parallel spins", "energy_meV_per_magnetic_atom": 0}]}, "ground_state": {"method": "r²SCAN+rVV10", "program": "dft", "energy_above_hull_meV_per_atom": 0}, "notes_on_the_results": {"notes": ["By their coarse meshes of k-points, the list's energies can be several meV off.", "Spins are opposed in all of the Mn–Mn pairs at 3.94 Å.", "This is the lowest state found from ten collinear starts. The list's distances and energies, per Mn, are from rougher runs with fewer k-points, on the structure relaxed from parallel spins. With the two compared states relaxed and with the full k-points, this state lies 11.2 meV per Mn below parallel spins. The list leaves out further states, from −7.5 up.", "The ground state's band edges weren't searched for again with spin–orbit coupling, so its gap with that may be too wide."]}}